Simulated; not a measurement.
{"formula": "TiPt3Zn2", "space_group": "P4/mmm", "property": "Bader charges", "method": {"name": "r²SCAN, with Bader's analysis of the density", "program": "our DFT code", "known_error": "In our tests on over 100 crystals, our DFT code's and VASP's mean charges of an element differed by 0.01 e in the median, and by about 0.3 e at most, in perchlorates, where our DFT code's match a calculation with all the electrons."}, "notes": ["Sites are numbered by element in the order of the structure's list, and are given only where an element's atoms differ by 0.05 e or more.", "A Bader charge is not an oxidation state: in a salt it's usually smaller, and in an alloy it also counts how the atoms share the space.", "Our own script averages the atoms' charges, and gives any maximum of the density on a bond between two like atoms of a non-metal or metalloid to those atoms.", "Electrons between the atoms, as in an electride, count as an atom's unless the density has a maximum there.", "The values leave out spin–orbit coupling.", "The remaining notes are on the crystal's structure and ground state.", "r²SCAN can give a metal moments that are too large, or that the real one lacks, and can choose the wrong order."], "caution": "The crystal's structure or ground state is in some doubt; see the notes after the results.", "values": {"mean_charges_e": {"Ti": 1.49, "Pt": -0.91, "Zn": 0.63}, "charges_of_unlike_sites_e": {"Pt1": -0.69, "Pt2": -1.03}, "mean_basin_volumes_Å3": {"Ti": 9.5, "Pt": 19.1, "Zn": 10.3}}, "structure": {"cell": {"a": 2.861, "c": 10.678}, "sites": [["Ti", "1a", 0, 0, 0], ["Pt", "1d", 0.5, 0.5, 0.5], ["Pt", "2h", 0.5, 0.5, 0.1733], ["Zn", "2g", 0, 0, 0.3398]], "relaxed_in": "r²SCAN", "starting_structure": "a calculated one from the Alexandria database"}, "ground_state": {"method": "r²SCAN", "program": "our DFT code", "energy_above_hull_meV_per_atom": 38, "magnetic_order": "antiferromagnetic", "kind_of_order_is_decided_in_this_method": false}, "notes_on_the_results": {"notes": ["The remaining notes are on the crystal's structure and ground state.", "The magnetic order is undecided, since the lowest states are too close to rank with confidence."]}, "run_times": {"this_property": ["Our DFT code, r²SCAN single point with Bader charges (12 atoms, 576 k-points, spin-polarised): 27 s on 16 vCPUs (AMD EPYC)."]}}